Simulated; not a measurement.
{"formula": "Y2Cu2O2TeSe", "space_group": "P4mm", "property": "Seebeck coefficient against doping and temperature", "of": {"carriers": "electrons"}, "method": {"name": "Boltzmann equation at a constant relaxation time, on r²SCAN's bands with spin–orbit coupling", "program": "The DFT code and BoltzTraP2 26.3.1", "known_error": "In our only tests with gaps over 1 eV in r²SCAN, on three oxides and TiCoSb, whose gaps reach 2.2 eV, it fell short of all 14 measured coefficients, typically by a third. Our checks add no k-points between the lines that a note describes, so a value can occasionally be off by several times what they show, above all where many bands cross near an edge, as in a supercell."}, "notes": ["Each mass is that of one parabolic band with as many electrons and the same conductivity or Seebeck coefficient.", "The values without an axis are for grains of all orientations side by side.", "While one sign of carrier conducts, the coefficient depends on how the relaxation time changes with energy, and not on its length. The second set of values has scattering in proportion to the density of states, which in doped crystals missed measurements by more, nearly always falling short, and sometimes had the wrong sign.", "Doping only moves the Fermi level in the static crystal's bands, which is crude at 10²¹ per cm³. Phonon drag and polarons are left out, and whether the crystal can be so doped or so heated isn't calculated.", "The remaining notes are on the crystal's structure and ground state.", "r²SCAN puts Cu's and Ag's filled d levels too high, so such a compound's gap is typically 0.6 to 1.1 eV too narrow, and can close.", "With spin–orbit coupling a gap in r²SCAN is usually too narrow, so it needn't be nearer the real one than the gap without."], "values": {"net_doping_per_cm3": [1e+18, 1e+19, 1e+20, 1e+21], "seebeck_coefficient_microvolt_per_K": {"300 K": [-363, -178, -62, -68], "600 K": [-480, -289, -154, -118], "900 K": [-602, -409, -248, -156]}, "seebeck_coefficient_with_scattering_by_density_of_states_microvolt_per_K": {"300 K": [-312, -130, -15, 10], "600 K": [-401, -208, -46, 33], "900 K": [-474, -278, -99, 15]}, "seebeck_coefficient_by_axis_microvolt_per_K": {"a": {"300 K": [-365, -180, -63, -57], "600 K": [-480, -289, -148, -107], "900 K": [-595, -402, -239, -150]}, "c": {"300 K": [-357, -171, -55, -99], "600 K": [-480, -291, -176, -145], "900 K": [-628, -436, -281, -170]}}, "conductivity_over_relaxation_time_1e18_per_ohm_m_s": {"300 K": [0.075, 0.73, 6.0, 31], "600 K": [0.064, 0.62, 5.1, 30], "900 K": [0.047, 0.47, 4.1, 28]}, "conductivity_over_relaxation_time_by_axis_1e18_per_ohm_m_s": {"a": {"300 K": [0.089, 0.87, 7.3, 34], "600 K": [0.077, 0.75, 6.1, 32], "900 K": [0.056, 0.55, 4.8, 30]}, "c": {"300 K": [0.048, 0.46, 3.2, 25], "600 K": [0.039, 0.37, 3.0, 25], "900 K": [0.031, 0.3, 2.7, 24]}}, "undoped_seebeck_coefficient_microvolt_per_K": {"900 K": -161}, "undoped_seebeck_coefficient_with_scattering_by_density_of_states_microvolt_per_K": {"900 K": -682}, "undoped_seebeck_coefficient_by_axis_microvolt_per_K": {"a": {"900 K": -50}, "c": {"900 K": -822}}, "undoped_conductivity_over_relaxation_time_1e18_per_ohm_m_s": {"900 K": 0.00086}, "undoped_conductivity_over_relaxation_time_by_axis_1e18_per_ohm_m_s": {"a": {"900 K": 0.0011}, "c": {"900 K": 0.00037}}, "undoped_carriers_of_each_sign_per_cm3": {"900 K": 1.1e+16}, "fermi_level_above_the_conduction_band_bottom_eV": {"300 K": [-0.04, 0.03, 0.18, 0.37], "600 K": [-0.15, -0.03, 0.14, 0.35], "900 K": [-0.31, -0.13, 0.07, 0.31]}, "conductivity_mass_in_electron_masses": {"300 K": [0.37, 0.39, 0.47, 0.92], "600 K": [0.44, 0.45, 0.55, 0.94], "900 K": [0.59, 0.6, 0.69, 1.0]}, "seebeck_mass_in_electron_masses": {"300 K": [0.36, 0.37, 0.45, 2.3], "600 K": [0.45, 0.47, 0.68, 2.2], "900 K": [0.78, 0.8, 1.0, 2.1]}, "highest_power_factor_over_relaxation_time_1e10_W_per_m_K2_s": {"300 K": 14, "600 K": 42, "900 K": 68}, "doping_at_that_power_factor_per_cm3": {"300 K": 1e+21, "600 K": 1e+21, "900 K": 1e+21}, "seebeck_coefficient_at_that_power_factor_microvolt_per_K": {"300 K": -68, "600 K": -118, "900 K": -156}, "with_a_coefficient_of_at_least_100_microvolt_per_K": {"highest_power_factor_over_relaxation_time_1e10_W_per_m_K2_s": {"300 K": 2.5}, "doping_at_that_power_factor_per_cm3": {"300 K": 2e+19}, "seebeck_coefficient_at_that_power_factor_microvolt_per_K": {"300 K": -129}}, "gap_of_these_bands_eV": 1.43}, "structure": {"cell": {"a": 3.929, "c": 9.057}, "sites": [["Y", "1a", 0, 0, 0], ["Y", "1b", 0.5, 0.5, 0.241], ["Cu", "2c", 0.5, 0, 0.6492], ["O", "2c", 0.5, 0, 0.1207], ["Te", "1a", 0, 0, 0.4505], ["Se", "1b", 0.5, 0.5, 0.8176]], "relaxed_in": "r²SCAN", "starting_structure": "a calculated one from the Open Quantum Materials Database"}, "ground_state": {"method": "r²SCAN", "program": "dft", "energy_above_hull_meV_per_atom": 67, "magnetic_order": "none"}, "notes_on_the_results": {"notes": ["The bands have a gap of 1.43 eV, against a gap of 1.57 eV without spin–orbit coupling.", "Within 0.3 eV of their bottom, the conduction bands have minima at Γ (one valley) and at a point near k = (0.41, 0.41, 0) (4 valleys, in one spin–orbit branch, 0.28 eV higher). Here k is in the reciprocal axes of the conventional cell. Valleys with a barrier of under 15 meV between them count as one. Where the coupling parts the spins, a valley that is named for a point may lie beside it. Where two bands cross, the interpolation can make the crossing look like a valley.", "The sums count the calculated bands' states within 1.2 eV of the band edges, with BoltzTraP2's limit on the Fermi function's argument (fd._FD_XMAX) set to 60. For the second set, our script finds the mean squared velocity at each energy in bins of 0.005 meV, on up to eight randomly shifted k-meshes.", "BoltzTraP2 interpolated the bands from 972 k-points that symmetry leaves distinct, and misses further points near the edges by about 1 meV. The crystal's lattice planes lie up to 9.1 Å apart, so each k-point near a band edge was put on a line of 16 across the zone, at right angles to those planes. As a check, the sums were repeated with lines of half as many, and with a Fourier series that is smoother from one line to the next, each time with other random shifts. That changes the given tables of Seebeck coefficients and conductivities by 1% or less, with a coefficient's size taken as at least 86 μV/K and at most 500.", "The undoped values hang on the gap, and the coefficient above all on the assumption that electrons and holes have the same relaxation time. At 900 K they hold only for a perfect crystal, since a real one's defects can outnumber so few carriers. At 300 and 600 K so few carriers cross the gap that they aren't given.", "The highest power factor is sought among the dopings of 10¹⁷ to 10²¹ per cm³ that give the coefficient the carriers' own sign, and leave the Fermi level within 0.5 eV of the gap. At 300, 600 and 900 K it is still rising at one of those limits. At 300 K its coefficient is under 100 μV/K in size, so the carriers' own conduction of heat would leave a poor thermoelectric."]}, "run_times": {"this_property": ["r²SCAN+SOC single point with band energies, 3 runs (8 atoms, 64 k-points): from 12 s (bands at 40 k-points) to 59 s (bands at 165 k-points) on 16 vCPUs (Intel Xeon), summing to 1.8 min.", "r²SCAN+SOC single point with band energies, 3 runs (8 atoms, 64 k-points, bands at 229 k-points): 2.7 to 4.6 min each on 4 vCPUs (Intel Xeon), summing to 10 min.", "BoltzTraP2, band interpolation and Boltzmann transport, 3 runs (8 atoms, 14 bands): from 25 s (972 irreducible k-points) to 28 s (513 irreducible k-points) on 4 vCPUs (AMD EPYC), summing to 78 s.", "BoltzTraP2, band interpolation and search for valleys (8 atoms, 14 bands, 291 irreducible k-points): 3 s on 4 vCPUs (Intel Xeon).", "Together these used 75 vCPU-minutes."]}}